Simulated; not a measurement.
{"formula": "Hf9Re4Fe", "space_group": "P6_3/mmc", "property": "electric field gradients and quadrupole couplings", "method": {"name": "r²SCAN", "program": "dft", "known_error": "In our tests on 74 crystals, none a known magnet or with a U, 83 quadrupole couplings lay typically 10% from the measured ones, but small ones can be far off, and in four salts with nearly degenerate d orbitals Fe's Mössbauer splittings were mostly 1.6 to 3 times too large."}, "notes": ["The gradients are for atoms at rest. Vzz is the tensor's principal value of largest size. A coupling is the size of eQVzz/h, for the isotope's tabulated quadrupole moment Q (Stone, IAEA, INDC(NDS)-0833, 2021). A site's number counts its element's sites in the structure's order. The gradients are calculated with harder PAW data than usual, which can change the gradients at elements other than Re by about a tenth.", "Spin–orbit coupling is left out, which can move the gradients at and beside Hf and Re. In our tests it moved some heavy elements' by next to nothing, and Bi's in Bi₂Se₃ by over half.", "The gradients are those of the magnetic state, whose order, uneven filling of the orbitals or slight distortion can give a site a gradient or an asymmetry that the structure's symmetry forbids. Where it makes a site's atoms differ, the largest is given. An NQR line leaves out the hyperfine field of that order, which would split it."], "caution": "Some of these results are doubtful; see the notes after them.", "values": {"sites": {"Hf1": {"Vzz_1e21_V_per_m2": -29.8, "asymmetry": 0.51, "isotope": "177Hf", "quadrupole_coupling_size_MHz": 2430, "highest_NQR_line_MHz": 507}, "Hf2": {"Vzz_1e21_V_per_m2": -16.8, "asymmetry": 0.56, "isotope": "177Hf", "quadrupole_coupling_size_MHz": 1370, "highest_NQR_line_MHz": 284}, "Re1": {"Vzz_1e21_V_per_m2": -2.67, "asymmetry": 0.0, "Vzz_axis": "along c", "isotope": "187Re", "quadrupole_coupling_size_MHz": 125, "highest_NQR_line_MHz": 37.6}, "Re2": {"Vzz_1e21_V_per_m2": 1.11, "asymmetry": 0.21, "Vzz_axis": "along c", "isotope": "187Re", "quadrupole_coupling_size_MHz": 52.2, "highest_NQR_line_MHz": 15.5}, "Fe": {"Vzz_1e21_V_per_m2": 9.81, "asymmetry": 0.0}}}, "structure": {"cell": {"a": 8.545, "c": 8.424}, "sites": [["Hf", "6h", 0.5402, 0.0804, 0.25], ["Hf", "12k", 0.2002, 0.4004, 0.0591], ["Re", "2a", 0, 0, 0], ["Re", "6h", 0.89, 0.78, 0.25], ["Fe", "2c", "1/3", "2/3", 0.25]], "relaxed_in": "r²SCAN", "starting_structure": "a calculated one from the Materials Project"}, "ground_state": {"method": "r²SCAN", "program": "dft", "energy_above_hull_meV_per_atom": 0, "magnetic_order": "antiferromagnetic", "kind_of_order_is_decided_in_this_method": false}, "notes_on_the_results": {"notes": ["At Re2, a coarser mesh of k-points changes the gradient by 22%.", "By Löwdin's projections, Re1's d orbitals hold 5.99 electrons, and dxy + dx²−y² − (dxz + dyz)/2 − dz² is 0.00, with z along the axis of Vzz; Re2's d orbitals hold 6.05 electrons, and dxy + dx²−y² − (dxz + dyz)/2 − dz² is +0.03, with z along the axis of Vzz. These counts move charge from anions to cations, so they compare only between sites with like neighbours, and to about 0.03 electron. A positive imbalance makes Vzz more positive, but uneven p orbitals, which aren't counted, often outweigh it.", "At Hf1, Hf2 and Fe, a coarser mesh of k-points may change the gradient by up to a quarter, or by 0.04 × 10²¹ V/m² where it is small.", "The remaining notes are on the crystal's structure and ground state.", "The magnetic order is undecided, since the lowest states are too close to rank with confidence. DFT often gives a metal weak moments that the real one lacks, so this one's may not be real."]}, "run_times": {"this_property": ["r²SCAN single point with electric field gradients (28 atoms, 6×6×6 k-mesh, spin-polarised, 800 eV cutoff): 41 min on 16 vCPUs (Intel Xeon).", "r²SCAN single point with electric field gradients (28 atoms, 5×5×5 k-mesh, spin-polarised, 800 eV cutoff): 57 min on 32 vCPUs (Intel Xeon).", "r²SCAN single point (28 atoms, 6×6×6 k-mesh, spin-polarised): 21 min on 16 vCPUs (Intel Xeon).", "Together these used 47 vCPU-hours."]}}